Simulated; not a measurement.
{"material": "amorphous SiO₂/largely crystalline HfO₂ with an oxide layer of W, at 3.6×10¹⁴ cations/cm²", "family": "thinner and thicker dipole layers between amorphous silica and largely crystalline hafnia", "design": {"dopant": "W", "codopant": null, "share": 50, "cations": 4}, "added_cations_1e14_per_cm2": {"W": 3.63}, "method": "Learned potentials made this structure. NEP89 quenched the two films, and PET-MAD relaxed them, and then, with every mass set to 25 u, melted the middle of the stack at 5000 K, held it at 3200 K for 4.5 ps, cooled it to 1400 K in 9 ps and then to 100 K, and relaxed it. r²SCAN at 500 eV (PAW, Γ point, dipole correction) then relaxed it for up to 12 steps, towards 0.12 eV/Å. Atoms tagged 0 stayed where the potentials put them, and those tagged 2 moved as one body. The undoped stacks' and crystalline oxides' values were calculated beforehand in the DFT code, with the same PAW files. A threshold shift is the vacuum step of a blank, which is the same stack with a layer of HfO₂, less this stack's. The blank's layer has as many cations as this one. What HSE06 adds to the blank is taken from a blank with eight. No cell was tested for whether bonds still join the silica to the hafnia.", "check_against_measurements": "At this dose the method failed its check. With La, Al and Y, mean shifts from the blank were 0.165 V off, where predicting no shift gives 0.166, though the three came out in the measured order. From the stack with no layer, which wasn't the check's zero, they were 0.05 V off. The measured values were interpolated or scaled from other doses, and the other elements and quantities are unchecked at this one. No measured shift was compared for W.", "limits": "There is no silicon channel, gate metal or fixed charge, and the layer was put at the interface by hand. The potentials have no explicit long-range electrostatics. PET-MAD's energies favour large dipoles more than r²SCAN's do, so it probably exaggerates differences between layers. The slab's free faces can set its gap. The melt's height is fixed by an assumed volume for each oxide, which the added thickness mostly repeats.", "note": "This is one small glass. Its step scatters from glass to glass by 0.6 to 1.2 V, depending on the layer, so only the mean of many is a prediction. A state's shares are as the DFT code divides it among the atoms, and another division would give other shares.", "zero_of_the_shifts": "The blank only adds HfO₂ to HfO₂, which should shift nothing, yet its vacuum step lies 0.21 ± 0.05 V from that of the stack with no layer, for an unknown cause. So the zero of these shifts is unsure by about that much, and those from the blank were mostly more negative than the measured ones. This layer's mean shift is negative from the blank and positive from the stack with no layer, so the calculation doesn't show which way it moves a threshold.", "threshold_shift_of_all_cells_V": {"mean": -0.189, "standard_error": 0.075, "cells": 126, "mean_from_the_stack_with_no_layer": 0.023}, "r2SCAN": {"vacuum_step_hafnia_less_silica_eV": -1.85, "slab_gap_eV": 2.922, "highest_filled_state_shares": {"O": 0.95, "Si": 0.01, "Hf": 0.03, "W": 0.01}, "lowest_empty_state_shares": {"O": 0.38, "Si": 0.0, "Hf": 0.08, "W": 0.54}, "threshold_shift_V": 0.507, "largest_force_left_eV_per_angstrom": 0.055, "dopants": {"W": {"effective_coordination_number": 4.8, "oxygen_bond_angstrom": 1.86, "share_of_its_oxygens_on_Si": 0.2, "share_of_its_oxygens_on_Hf": 0.7}}, "Si_O_Si_bridges": 45, "oxygens_on_one_Si": 6, "O_O_bonds": 0}, "structure_from_the_learned_potentials": {"cell_angstrom": [10.5, 10.5, 29.0], "elements": "O O O O O Si Si O Si Si Si O Si Si O O O Si O Si Si O O Si Si Si O O O O O Si O O O O O O O O Si O O O Si O O O O O O O O Si O O O Si Si O Si Si Si O Si O Si O O O O O Hf O O O Hf O Hf O O O O O O O Hf O O O Hf Hf O O O O Hf O O O O O O Hf Hf O Hf O Hf O O Hf O O Hf Hf O O Hf O Hf O Hf O Hf O Hf O O Hf O Hf O O Hf O O O O O O O Hf Hf O O O O O O W W O O O W O O O W", "tags": "1010110000001111001011010011000100110011101000010101110010110100101101102112222212121122122122212121111111122221112221122112111222121212212112111111111111111111", "positions_angstrom": [[10.475, 7.434, 11.023], [6.463, 9.793, 5.443], [5.044, 3.303, 11.007], [7.145, 3.904, 5.824], [6.036, 7.218, 12.354], [9.353, 0.788, 9.221], [5.062, 9.721, 6.281], [4.737, 3.018, 6.367], [2.286, 0.317, 6.361], [1.471, 7.931, 7.63], [6.609, 5.971, 8.716], [3.157, 4.156, 8.097], [5.785, 8.295, 13.541], [0.352, 5.845, 11.04], [1.39, 8.308, 9.206], [9.317, 0.659, 18.049], [5.326, 6.929, 8.342], [5.747, 4.28, 6.559], [1.636, 9.194, 16.303], [3.699, 2.698, 7.557], [0.547, 8.878, 10.47], [3.723, 3.235, 13.36], [3.79, 0.089, 5.725], [5.206, 3.37, 12.616], [8.681, 3.822, 6.392], [6.807, 9.943, 8.711], [9.916, 9.953, 9.968], [3.747, 8.986, 11.63], [4.597, 8.189, 6.172], [6.177, 4.528, 8.11], [0.676, 4.201, 8.736], [4.11, 2.206, 10.299], [8.748, 3.639, 8.012], [8.982, 10.395, 5.504], [0.428, 5.453, 12.631], [6.82, 5.822, 10.319], [1.889, 9.407, 7.073], [8.011, 6.479, 7.996], [9.727, 2.214, 9.936], [7.722, 0.705, 9.192], [2.136, 4.19, 9.409], [4.516, 2.015, 8.776], [7.17, 8.311, 17.566], [9.978, 0.842, 7.72], [9.97, 1.032, 6.104], [5.452, 10.163, 7.82], [8.366, 7.775, 5.681], [2.586, 2.863, 10.278], [2.732, 6.909, 7.378], [1.342, 9.73, 11.611], [0.962, 0.732, 5.497], [2.118, 8.721, 13.846], [4.36, 1.845, 15.618], [2.627, 9.662, 12.629], [9.45, 2.54, 5.745], [2.49, 1.681, 7.234], [5.852, 9.726, 12.73], [7.912, 9.303, 6.022], [5.11, 9.834, 11.29], [6.14, 9.361, 10.1], [9.066, 6.73, 6.736], [6.824, 5.892, 11.952], [4.341, 6.862, 7.032], [4.889, 5.607, 6.127], [4.176, 1.753, 14.017], [9.337, 5.275, 6.054], [9.749, 3.715, 9.293], [4.438, 0.78, 10.957], [0.046, 7.358, 7.066], [1.846, 5.462, 10.426], [9.632, 4.9, 10.429], [7.828, 9.237, 7.656], [9.514, 9.413, 22.017], [3.921, 2.432, 19.809], [4.041, 0.644, 17.956], [0.127, 0.663, 21.737], [6.846, 7.663, 23.108], [5.694, 2.413, 23.547], [4.255, 2.411, 22.027], [2.886, 9.405, 23.49], [9.359, 9.363, 19.798], [0.442, 5.914, 23.553], [9.798, 7.446, 17.696], [5.695, 5.916, 23.547], [5.696, 5.856, 16.649], [8.971, 2.515, 19.753], [6.846, 4.164, 23.113], [2.885, 5.908, 23.501], [4.06, 9.473, 19.886], [0.128, 4.162, 21.74], [9.511, 2.414, 22.02], [2.866, 7.644, 19.492], [2.849, 0.662, 21.542], [5.374, 4.161, 21.731], [2.886, 2.404, 23.506], [9.425, 9.506, 16.06], [9.513, 5.914, 22.016], [1.232, 3.975, 17.798], [0.442, 2.411, 23.557], [6.778, 6.116, 19.296], [6.789, 9.322, 19.755], [6.478, 0.872, 18.128], [9.231, 5.974, 19.944], [10.492, 2.359, 18.172], [0.582, 5.817, 17.26], [1.361, 2.391, 19.781], [0.118, 9.618, 17.611], [5.376, 7.66, 21.722], [4.257, 5.909, 22.026], [2.852, 7.649, 21.541], [8.133, 2.417, 23.485], [8.184, 7.734, 19.304], [9.648, 2.553, 16.251], [3.977, 5.657, 19.935], [1.594, 7.659, 23.126], [1.593, 4.158, 23.133], [8.102, 4.163, 21.528], [1.646, 9.183, 19.116], [5.37, 9.468, 18.218], [8.102, 0.667, 21.528], [6.843, 0.664, 23.11], [9.117, 4.519, 17.696], [2.626, 0.673, 19.36], [8.133, 9.414, 23.478], [2.607, 4.027, 19.406], [6.265, 3.83, 18.634], [7.965, 0.475, 19.442], [2.85, 4.151, 21.549], [0.443, 9.411, 23.554], [4.259, 9.41, 22.019], [5.687, 1.95, 13.303], [1.595, 0.659, 23.128], [8.732, 3.865, 14.09], [0.13, 7.664, 21.732], [8.051, 4.402, 19.438], [5.694, 9.413, 23.54], [8.134, 5.917, 23.48], [3.979, 4.155, 17.804], [8.104, 7.661, 21.525], [8.239, 5.774, 15.579], [1.655, 6.139, 18.981], [5.372, 0.663, 21.725], [8.316, 7.947, 15.908], [5.125, 2.301, 17.421], [8.314, 5.972, 12.595], [9.757, 7.412, 14.353], [0.183, 5.097, 15.369], [4.397, 7.864, 14.269], [2.309, 6.687, 16.246], [4.234, 8.994, 16.504], [8.439, 3.821, 15.876], [2.934, 8.23, 15.505], [6.138, 4.663, 12.774], [6.945, 8.37, 14.625], [6.873, 3.074, 16.216], [9.635, 5.708, 13.936], [4.592, 7.422, 18.409], [3.221, 0.525, 13.414], [1.277, 0.874, 17.79], [5.257, 5.565, 18.261]]}, "structure_after_r2SCAN": {"cell_angstrom": [10.5, 10.5, 29.0], "elements": "O O O O O Si Si O Si Si Si O Si Si O O O Si O Si Si O O Si Si Si O O O O O Si O O O O O O O O Si O O O Si O O O O O O O O Si O O O Si Si O Si Si Si O Si O Si O O O O O Hf O O O Hf O Hf O O O O O O O Hf O O O Hf Hf O O O O Hf O O O O O O Hf Hf O Hf O Hf O O Hf O O Hf Hf O O Hf O Hf O Hf O Hf O Hf O O Hf O Hf O O Hf O O O O O O O Hf Hf O O O O O O W W O O O W O O O W", "tags": "1010110000001111001011010011000100110011101000010101110010110100101101102112222212121122122122212121111111122221112221122112111222121212212112111111111111111111", "positions_angstrom": [[10.483, 7.438, 11.035], [6.463, 9.793, 5.443], [5.018, 3.307, 11.004], [7.145, 3.904, 5.824], [6.059, 7.219, 12.28], [9.345, 0.793, 9.217], [5.062, 9.721, 6.281], [4.737, 3.018, 6.367], [2.286, 0.317, 6.361], [1.471, 7.931, 7.63], [6.609, 5.971, 8.716], [3.157, 4.156, 8.097], [5.8, 8.266, 13.486], [0.368, 5.853, 11.0], [1.382, 8.3, 9.203], [9.35, 0.519, 17.975], [5.326, 6.929, 8.342], [5.747, 4.28, 6.559], [1.664, 9.164, 16.161], [3.699, 2.698, 7.557], [0.534, 8.882, 10.452], [3.689, 3.191, 13.354], [3.79, 0.089, 5.725], [5.168, 3.364, 12.612], [8.681, 3.822, 6.392], [6.807, 9.943, 8.711], [9.897, 9.945, 9.951], [3.745, 8.97, 11.562], [4.597, 8.189, 6.172], [6.177, 4.528, 8.11], [0.676, 4.201, 8.736], [4.095, 2.203, 10.292], [8.748, 3.639, 8.012], [8.982, 10.395, 5.504], [0.46, 5.383, 12.574], [6.833, 5.779, 10.311], [1.889, 9.407, 7.073], [8.011, 6.479, 7.996], [9.726, 2.217, 9.936], [7.714, 0.715, 9.181], [2.137, 4.193, 9.399], [4.516, 2.015, 8.776], [7.19, 8.167, 17.484], [9.978, 0.842, 7.72], [9.97, 1.032, 6.104], [5.452, 10.163, 7.82], [8.366, 7.775, 5.681], [2.574, 2.861, 10.268], [2.732, 6.909, 7.378], [1.347, 9.75, 11.564], [0.962, 0.732, 5.497], [2.128, 8.619, 13.74], [4.37, 1.754, 15.576], [2.626, 9.627, 12.573], [9.45, 2.54, 5.745], [2.49, 1.681, 7.234], [5.831, 9.714, 12.715], [7.912, 9.303, 6.022], [5.106, 9.83, 11.266], [6.153, 9.356, 10.096], [9.066, 6.73, 6.736], [6.808, 5.858, 11.938], [4.341, 6.862, 7.032], [4.889, 5.607, 6.127], [4.166, 1.706, 13.978], [9.337, 5.275, 6.054], [9.748, 3.716, 9.289], [4.435, 0.78, 10.949], [0.046, 7.358, 7.066], [1.863, 5.49, 10.385], [9.631, 4.925, 10.399], [7.828, 9.237, 7.656], [9.496, 9.266, 21.919], [3.932, 2.294, 19.716], [4.072, 0.515, 17.884], [0.108, 0.516, 21.64], [6.827, 7.516, 23.01], [5.676, 2.266, 23.45], [4.236, 2.264, 21.93], [2.868, 9.258, 23.392], [9.354, 9.216, 19.716], [0.423, 5.767, 23.456], [9.819, 7.307, 17.594], [5.676, 5.77, 23.45], [5.708, 5.704, 16.558], [8.978, 2.366, 19.671], [6.828, 4.017, 23.016], [2.866, 5.761, 23.404], [4.051, 9.324, 19.789], [0.109, 4.015, 21.643], [9.493, 2.267, 21.922], [2.867, 7.502, 19.392], [2.83, 0.515, 21.445], [5.356, 4.014, 21.634], [2.867, 2.257, 23.408], [9.42, 9.376, 15.974], [9.494, 5.767, 21.918], [1.263, 3.833, 17.699], [0.424, 2.264, 23.459], [6.8, 5.967, 19.193], [6.791, 9.177, 19.668], [6.509, 0.724, 18.034], [9.239, 5.825, 19.844], [10.51, 2.231, 18.086], [0.585, 5.669, 17.168], [1.368, 2.252, 19.691], [0.14, 9.494, 17.484], [5.357, 7.513, 21.624], [4.239, 5.762, 21.929], [2.833, 7.502, 21.444], [8.115, 2.27, 23.388], [8.193, 7.589, 19.212], [9.687, 2.38, 16.143], [3.982, 5.513, 19.846], [1.576, 7.512, 23.029], [1.574, 4.011, 23.035], [8.084, 4.016, 21.431], [1.656, 9.031, 18.991], [5.386, 9.337, 18.134], [8.083, 0.52, 21.43], [6.824, 0.517, 23.013], [9.159, 4.33, 17.622], [2.633, 0.526, 19.254], [8.115, 9.267, 23.38], [2.612, 3.887, 19.308], [6.27, 3.689, 18.569], [7.984, 0.33, 19.347], [2.831, 4.004, 21.451], [0.425, 9.264, 23.457], [4.24, 9.263, 21.922], [5.671, 1.94, 13.269], [1.576, 0.512, 23.031], [8.758, 3.723, 13.979], [0.112, 7.517, 21.635], [8.062, 4.251, 19.342], [5.676, 9.266, 23.443], [8.116, 5.77, 23.382], [3.997, 4.028, 17.717], [8.086, 7.514, 21.428], [8.261, 5.622, 15.536], [1.664, 5.991, 18.885], [5.354, 0.516, 21.628], [8.333, 7.804, 15.826], [5.17, 2.172, 17.359], [8.3, 5.896, 12.599], [9.834, 7.267, 14.336], [0.168, 4.891, 15.296], [4.412, 7.811, 14.197], [2.265, 6.607, 16.149], [4.226, 8.84, 16.46], [8.497, 3.664, 15.768], [2.929, 8.14, 15.409], [6.074, 4.674, 12.782], [6.973, 8.292, 14.557], [6.926, 2.933, 16.146], [9.663, 5.581, 13.866], [4.613, 7.27, 18.34], [3.225, 0.465, 13.388], [1.3, 0.754, 17.692], [5.262, 5.433, 18.173]]}, "run_times": ["melt and quench of 2 cells with the learned potential PET-MAD, 64 runs (160 atoms): 2,167 to 4,503 s each on 4 vCPUs (AMD EPYC, Intel Xeon).", "r²SCAN relaxation, 128 runs (160 atoms): 120 to 863 s each on 16 vCPUs (AMD EPYC, Intel Xeon).", "HSE06 single point, 4 runs (160 atoms): 440 to 1,287 s each on 16 vCPUs (AMD EPYC, Intel Xeon)."]}